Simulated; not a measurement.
{"formula": "Au2O(SeO3)2", "space_group": "Pba2", "property": "point defect", "of": {"defect": "Cl on O's site", "site": ["O", "2a", 0, 0, 0.6879]}, "method": {"name": "DD-RSH-CAM supercell at one k-point, with the atoms held where r²SCAN+rVV10 left them after a search in PBEsol, and corrected for its size", "program": "VASP 6.6.1, with our DFT code for the band gap and the permittivities, and pydefect 0.10.1 for the correction", "known_error": "Seventeen donors' levels were 0.19 eV from measured ones on average, but the six deeper than 0.1 eV were 0.4 off and the worst 1.7."}, "notes": ["Charges from +1 to −3 were calculated, in a supercell of 88 atoms whose images lie 10.5 Å apart. There, at one mean-value k-point, away from Γ, VASP relaxed 20 defect structures with PBEsol, and then, with r²SCAN+rVV10, the best at each charge that the defect held. A relaxation stops, often at its first step in the second functional, once it is predicted to gain under 4 meV more in the first or 8 meV in the second, and that gain is counted. One that runs out of steps may have up to 50 meV left. The size correction (after Kumagai and Oba) uses a static permittivity of 4.3 to 9.6 by axis. Of three sites it is on the one that is lowest at a charge of +1, by 0.94 and 1.15 eV in PBEsol. Its other charges were started only there, and on another site its levels may differ. Of the four sites that O has, only three were calculated.", "Each charge's spin was chosen at a k-point that splits degenerate levels, and in PBEsol unless another came close there, so a higher one may be the true one. Only the nearest neighbours are listed, so longer bonds may be left out.", "The remaining notes are on the crystal's structure and ground state.", "In our tests on compounds of Rh, Ir, Pd, Pt or Au with oxygen or a halogen, the gap in r²SCAN+rVV10 was typically 30 to 50% narrower than HSE06's, which may itself be too wide."], "caution": "Some of these results are doubtful; see the notes after them.", "structure": {"cell": {"a": 6.911, "b": 11.419, "c": 3.977}, "sites": [["Au", "4c", 0.1927, 0.0645, 0], ["Se", "4c", 0.1059, 0.3271, 0.2644], ["O", "2a", 0, 0, 0.6879], ["O", "4c", 0.0324, 0.2107, 0.0148], ["O", "4c", 0.1223, 0.6247, 0.3614], ["O", "4c", 0.1587, 0.4173, 0.9298]], "relaxed_in": "r²SCAN+rVV10", "starting_structure": "a calculated one from the Materials Project"}, "values": {"host_band_gap_eV": 4.16, "stable_charges": [1, 0, -1], "transition_levels": [{"charges": "+1/0", "above_valence_band_eV": 2.62, "below_conduction_band_eV": 1.54}, {"charges": "0/-1", "above_valence_band_eV": 2.87, "below_conduction_band_eV": 1.29}]}, "ground_state": {"method": "r²SCAN+rVV10", "program": "our DFT code", "energy_above_hull_meV_per_atom": 5, "magnetic_order": "none"}, "notes_on_the_results": {"notes": ["VASP then ran DD-RSH-CAM on five of the defect's structures and on the perfect cell, with the atoms held. Those are the states that were stable in r²SCAN or might become so, and the hybrid hasn't tested any other charge. The valence-band top is the perfect cell's highest level, moved by r²SCAN's step from its k-point to the true top, and the gap of 4.2 eV is DD-RSH-CAM's by our DFT code. These values leave out spin–orbit coupling, which widens the ground state's gap by 0.03 eV. DD-RSH-CAM's share of exact exchange falls from 100% at short range to 20% at long range, which is the inverse of the crystal's electronic permittivity, and is half way between at 0.4 Å. Where a band edge is made of d levels whose shell isn't full, DD-RSH-CAM's gap can be far too wide: by 1 to 3 eV in the monoxides from MnO to NiO (Liu et al., 2020, J. Phys.: Condens. Matter 32, 015502). In our tests it is 0.7 eV too wide in TiO₂, whose shell is empty, and in LiCoO₂, whose cobalt has no moment, it is 6.5 eV where HSE06 gives 4.2.", "As the Fermi level rises through the gap, the defect's charge goes from +1 to 0, then −1. (+1/0) lies 2.62 eV above the valence-band top and 1.54 eV below the conduction-band bottom. (0/−1) lies 2.87 eV above the valence-band top and 1.29 eV below the conduction-band bottom.", "Counting from the valence-band top, the study from r²SCAN+rVV10's energies, in HSE06's gap of 3.0 eV, has (+1/0) at 1.90 eV; (0/−1) at 2.41 eV. That puts (+1/0) 1.10 eV and (0/−1) 0.59 eV below HSE06's conduction-band bottom.", "At a charge of +1, it has 2 Au at 2.32 Å, where O had 2 Au at 1.96 Å. At a charge of 0, with one unpaired electron and 54% of the atoms' spin on one Au, it has 2 Au at 2.34 to 2.39 Å, where O had 2 Au at 1.96 Å, and lies 0.3 Å off the site. At a charge of −1, with two unpaired electrons and 54% of the atoms' spin on two Au, it has 4 Au at 2.42 to 2.89 Å, where O had 2 Au at 1.96 Å, and lies 0.4 Å off the site.", "At a charge of −2, DD-RSH-CAM leaves a force of 2.0 eV/Å, net of any in the perfect cell, on an atom of a localised state that misses being stable by 0.42 eV, so that state might gain up to some tenths of an eV by relaxing."]}, "run_times": {"this_property": ["Our DFT code, r²SCAN DFPT permittivity and Born charges with their ground state (22 atoms, 48 k-points, further k-points of its own for the field's response): 75 s on 16 vCPUs (AMD EPYC).", "Our DFT code, RPA@r²SCAN dielectric matrix at one q-point with its ground state (22 atoms, 2 k-points, 1,309 empty bands, 150 eV screening cutoff): 31 s on 16 vCPUs (AMD EPYC).", "Our DFT code, DD-RSH-CAM single point (22 atoms, 30 k-points): 1.9 min on 16 vCPUs (AMD EPYC).", "Our DFT code, DD-RSH-CAM's screened stand-in single point with band energies (22 atoms, 30 k-points, bands at 2 k-points): 2.2 min on 16 vCPUs (AMD EPYC).", "Our DFT code, r²SCAN single point, 2 runs (22 atoms): 20 s (30 k-points) and 49 s (120 k-points) on 4 vCPUs (AMD EPYC).", "Our DFT code, r²SCAN single point with band energies (22 atoms, 30 k-points, bands at 72 k-points): 19 s on 16 vCPUs (AMD EPYC).", "Our DFT code, r²SCAN single point with band energies, 3 runs (22 atoms): from 22 s (30 k-points, bands at 8 k-points) to 32 s (30 k-points, bands at 26 k-points) on 4 vCPUs (AMD EPYC), summing to 81 s.", "Our DFT code, HSE06 single point with band energies (22 atoms, 30 k-points, bands at 2 k-points): 1.9 min on 16 vCPUs (AMD EPYC).", "Our DFT code, r²SCAN DFPT Γ-point phonons, permittivity and Born charges with their ground state (22 atoms, 48 k-points, further k-points of its own for the field's response): 12 min on 4 vCPUs (Intel Xeon Platinum 8124M).", "pydefect, finite-size charge corrections, 28 runs: 2 to 3 s each on 4 vCPUs, summing to 66 s.", "Its runs, timed or not, include those on the perfect crystal, and the semilocal search for the defect's structures."]}}